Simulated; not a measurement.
{"formula": "P3N5", "space_group": "C2/c", "property": "dielectric response", "method": {"name": "r²SCAN perturbation theory, at 0 K", "program": "dft", "known_error": "In our tests against measurements, in r²SCAN, electronic permittivities of main-group and closed-shell compounds were typically 4% too high (65 crystals), and static ones under 20 were 4% off (85, mostly measured at room temperature)."}, "notes": ["The indices and the reflectance, at normal incidence, hold well below the gap and above the vibrations, and the polarisability is by Clausius and Mossotti's relation. A single permittivity is a mean over directions, and the single index and the reflectance follow from the mean electronic permittivity. The principal indices are listed lowest first, and the birefringence is their spread.", "Tensors have x along a and y in the plane of a and b, and a Born tensor is that of the atom at its site's listed position, with a row for each direction of the field. An element's sites are numbered in the structure's order.", "The listed frequencies are harmonic, at Γ and transverse, with each degenerate set given once. Stability away from Γ wasn't calculated.", "The remaining notes are on the crystal's structure and ground state.", "A measured crystal that otherwise matches it is reported with a distortion to a lower symmetry, which the calculated one lacks.", "The gap in r²SCAN is typically 20 to 30% too narrow, by our tests."], "structure": {"cell": {"a": 8.132, "b": 5.863, "c": 9.182, "beta": 115.73}, "sites": [["P", "4e", 0, 0.4825, 0.25], ["P", "8f", 0.134, 0.204, 0.0551], ["N", "4a", 0, 0, 0], ["N", "8f", 0.1315, 0.3612, 0.1914], ["N", "8f", 0.1448, 0.3554, 0.9001]], "relaxed_in": "r²SCAN", "starting_structure": "a calculated one from the Materials Project"}, "values": {"static_permittivity": 8.04, "electronic_permittivity": 3.78, "ionic_permittivity": 4.26, "refractive_index": 1.94, "principal_refractive_indices": [1.885, 1.939, 2.005], "birefringence": 0.12, "reflectance_below_the_gap": 0.103, "electronic_polarisability_Å3_per_formula_unit": 11.3, "static_permittivity_tensor": [[7.8, 0, -0.28], [0, 7.71, 0], [-0.28, 0, 8.6]], "electronic_permittivity_tensor": [[3.9, 0, -0.2], [0, 3.76, 0], [-0.2, 0, 3.67]], "born_charges_e": [{"site": "P1", "mean": 4.3, "tensor": [[4.4, 0, 0.12], [0, 3.87, 0], [-0.91, 0, 4.62]]}, {"site": "P2", "mean": 4.25, "tensor": [[4.62, 0.43, -0.74], [0.74, 4.46, 0.78], [-0.29, 0.71, 3.66]]}, {"site": "N1", "mean": -2.68, "tensor": [[-2.56, -1.75, -0.46], [-1.82, -3.83, -1.03], [-0.56, -1.09, -1.64]]}, {"site": "N2", "mean": -2.53, "tensor": [[-2.7, 0.94, 1.02], [1.0, -2.41, -1.08], [1.11, -1.07, -2.48]]}, {"site": "N3", "mean": -2.52, "tensor": [[-2.83, 0.23, -0.11], [0.15, -2.08, 0.88], [-0.08, 0.96, -2.67]]}], "infrared_active_frequencies_cm-1": [58, 168, 207, 222, 243, 277, 323, 394, 449, 465, 483, 494, 617, 673, 686, 837, 845, 877, 940, 1029, 1310, 1351, 1401, 1406], "permittivity_that_each_adds": [0.52, 0.14, 0.01, 0.03, 0.0, 0.01, 0.01, 0.44, 0.31, 0.27, 0.26, 0.31, 0.14, 0.02, 0.02, 0.24, 0.43, 0.01, 0.33, 0.25, 0.19, 0.04, 0.14, 0.16], "other_optical_frequencies_cm-1": [167, 189, 289, 356, 358, 419, 422, 443, 446, 505, 582, 776, 796, 801, 829, 842, 915, 1156, 1170, 1340, 1401], "highest_polar_longitudinal_frequency_cm-1": 1537}, "measured": ["Measured on P3N5 (amorphous): static permittivity 4.4 (film, 298 K, plasma-deposited, independent of frequency)."], "ground_state": {"method": "r²SCAN", "program": "dft", "energy_above_hull_meV_per_atom": 0, "magnetic_order": "none"}, "notes_on_the_results": {"notes": ["Of the 4.26 that the ions add to the mean permittivity, 0.52 comes from the vibration at 58 cm⁻¹ (kinetic energy 95% N), 0.44 from that at 394 cm⁻¹ (73% N and 27% P) and 0.43 from that at 845 cm⁻¹ (65% N and 35% P). The polar vibrations' mean frequency, weighted by what each adds and taken over inverse squares, is 159 cm⁻¹.", "The lowest optical vibration's kinetic energy is 95% N, and the highest one's 84% N and 16% P.", "The structure's symmetry forbids piezoelectricity."]}, "run_times": {"this_property": ["r²SCAN DFPT Γ-point phonons, permittivity and Born charges with their ground state (16 atoms, 50 k-points, further k-points of its own for the field's response): 19 s on 16 vCPUs (AMD EPYC)."]}}